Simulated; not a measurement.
{"formula": "V3Te4", "space_group": "C2/m", "property": "band gap", "method": {"name": "HSE06, without phonons or spin–orbit coupling", "program": "dft", "known_error": "In our tests HSE06 left no gap in two magnets that are measured to have one of about 1 eV or more."}, "notes": ["The calculation keeps the crystal's symmetry, so it could miss a gap that needs orbitals or charges to order, or atoms to pair.", "The remaining notes are on the crystal's structure and ground state.", "r²SCAN can give a metal moments that are too large, or that the real one lacks, and can choose the wrong order.", "r²SCAN's large moments on V made several metals' volumes over 5% too large in our tests."], "caution": "The crystal's structure or ground state is in some doubt; see the notes after the results.", "structure": {"cell": {"a": 14.365, "b": 3.998, "c": 6.931, "beta": 120.4}, "sites": [["V", "2a", 0, 0, 0], ["V", "4i", 0.2571, 0, 0.2268], ["Te", "4i", 0.1134, 0, 0.7749], ["Te", "4i", 0.3647, 0, 0.7042]], "relaxed_in": "r²SCAN", "starting_structure": "a calculated one from the Alexandria database"}, "values": {"band_gap_eV": 0.0}, "ground_state": {"method": "r²SCAN", "program": "dft", "energy_above_hull_meV_per_atom": 0, "band_gap_eV": 0.0, "band_gap_with_spin_orbit_eV": 0.0, "magnetic_order": "ferromagnetic", "kind_of_order_is_decided_in_this_method": false}, "notes_on_the_results": {"notes": ["It isn't counted as a half-metal in HSE06: the minority spin has a gap of 0.45 eV, but the Fermi level lies at or beyond its lower edge.", "The remaining notes are on the crystal's structure and ground state.", "The crystal's relaxation moved far from the starting structure.", "Learned potentials relaxed some other structures of this formula and put them higher, and DFT didn't calculate them, so one may still be lower.", "The magnetic order is undecided, since the lowest states are too close to rank with confidence."]}, "run_times": {"this_property": ["HSE06 single point with band energies, 2 runs (7 atoms, 108 k-points, bands at 10 k-points, spin-polarised): 12 to 21 min each on 16 vCPUs.", "PBEsol+U single point, 2 runs (7 atoms, 16 k-points, spin-polarised): 5 s each on 4 vCPUs (AMD EPYC).", "PBEsol+U search for the lowest filling of the orbitals (7 atoms, 16 k-points, spin-polarised, light settings): 31 s on 4 vCPUs (AMD EPYC).", "Together these used 9.0 vCPU-hours."]}}